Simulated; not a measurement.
{"formula": "SrPt4P6", "space_group": "C2/c", "property": "Seebeck coefficient against doping and temperature", "of": {"carriers": "electrons"}, "method": {"name": "Boltzmann equation at a constant relaxation time, on HSE06's bands with spin–orbit coupling, as our own script fitted them to its levels and r²SCAN's", "program": "The DFT code and BoltzTraP2 26.3.1", "known_error": "In our tests on 16 doped crystals with gaps under 1 eV in r²SCAN, it missed 66 measured coefficients by 20 μV/K in the median, and nine in ten by under 70. Our checks add no k-points between the lines that a note describes, so a value can occasionally be off by several times what they show, above all where many bands cross near an edge, as in a supercell."}, "notes": ["Each mass is that of one parabolic band with as many electrons and the same conductivity or Seebeck coefficient. Those are of the electrons alone, and count the undoped crystal's own among them.", "The values without an axis are for grains of all orientations side by side. In so low a symmetry the axes are the conductivity's principal ones, which are found anew at each doping and temperature.", "While one sign of carrier conducts, the coefficient depends on how the relaxation time changes with energy, and not on its length. The second set of values has scattering in proportion to the density of states, which in doped crystals missed measurements by more, nearly always falling short, and sometimes had the wrong sign.", "Doping only moves the Fermi level in the static crystal's bands, which is crude at 10²¹ per cm³. Phonon drag and polarons are left out, and whether the crystal can be so doped or so heated isn't calculated."], "caution": "Some of these results are doubtful; see the notes after them.", "structure": {"cell": {"a": 8.299, "b": 8.016, "c": 11.497, "beta": 90.66}, "sites": [["Sr", "4e", 0, 0.0994, 0.25], ["Pt", "4a", 0, 0, 0], ["Pt", "4b", 0, 0.5, 0], ["Pt", "8f", 0.2148, 0.2076, 0.7502], ["P", "8f", 0.1094, 0.4794, 0.6947], ["P", "8f", 0.1376, 0.2461, 0.9488], ["P", "8f", 0.2493, 0.365, 0.447]], "relaxed_in": "r²SCAN", "starting_structure": "a calculated one from the Materials Project"}, "values": {"net_doping_per_cm3": [1e+18, 1e+19, 1e+20, 1e+21], "seebeck_coefficient_microvolt_per_K": {"300 K": [-416, -224, -75, -30], "600 K": [-510, -315, -143, -54], "900 K": [-399, -376, -198, -73]}, "seebeck_coefficient_with_scattering_by_density_of_states_microvolt_per_K": {"300 K": [-368, -180, -43, 1], "600 K": [-453, -258, -83, -3], "900 K": [-450, -305, -121, -10]}, "seebeck_coefficient_by_axis_microvolt_per_K": {"best conducting": {"300 K": [-414, -222, -73, -30], "600 K": [-506, -311, -138, -55], "900 K": [-474, -372, -192, -74]}, "second": {"300 K": [-414, -223, -72, -27], "600 K": [-507, -312, -141, -57], "900 K": [-333, -372, -196, -77]}, "third": {"300 K": [-424, -233, -83, -31], "600 K": [-523, -328, -154, -49], "900 K": [-335, -389, -211, -66]}}, "conductivity_over_relaxation_time_1e18_per_ohm_m_s": {"300 K": [0.088, 0.87, 8.1, 55], "600 K": [0.082, 0.81, 7.6, 52], "900 K": [0.11, 0.74, 7.0, 48]}, "conductivity_over_relaxation_time_by_axis_1e18_per_ohm_m_s": {"best conducting": {"300 K": [0.14, 1.4, 12, 75], "600 K": [0.13, 1.2, 11, 72], "900 K": [0.15, 1.1, 10, 68]}, "second": {"300 K": [0.073, 0.72, 6.5, 45], "600 K": [0.067, 0.66, 6.1, 42], "900 K": [0.094, 0.6, 5.6, 39]}, "third": {"300 K": [0.052, 0.53, 5.4, 44], "600 K": [0.053, 0.53, 5.3, 42], "900 K": [0.082, 0.52, 5.1, 38]}}, "undoped_seebeck_coefficient_microvolt_per_K": {"600 K": -177, "900 K": -139}, "undoped_seebeck_coefficient_with_scattering_by_density_of_states_microvolt_per_K": {"600 K": -620, "900 K": -426}, "undoped_seebeck_coefficient_by_axis_microvolt_per_K": {"best conducting": {"600 K": -450, "900 K": -332}, "second": {"600 K": -10, "900 K": -6}, "third": {"600 K": 28, "900 K": -11}}, "undoped_conductivity_over_relaxation_time_1e18_per_ohm_m_s": {"600 K": 0.0027, "900 K": 0.073}, "undoped_conductivity_over_relaxation_time_by_axis_1e18_per_ohm_m_s": {"best conducting": {"600 K": 0.0033, "900 K": 0.088}, "second": {"600 K": 0.0026, "900 K": 0.069}, "third": {"600 K": 0.0023, "900 K": 0.061}}, "undoped_carriers_of_each_sign_per_cm3": {"600 K": 2.1e+16, "900 K": 6.4e+17}, "fermi_level_above_the_conduction_band_bottom_eV": {"300 K": [-0.06, 0.01, 0.13, 0.43], "600 K": [-0.18, -0.05, 0.11, 0.42], "900 K": [-0.3, -0.14, 0.07, 0.4]}, "conductivity_mass_in_electron_masses": {"300 K": [0.32, 0.32, 0.35, 0.52], "600 K": [0.34, 0.35, 0.37, 0.54], "900 K": [0.38, 0.38, 0.4, 0.58]}, "seebeck_mass_in_electron_masses": {"300 K": [0.55, 0.55, 0.56, 0.98], "600 K": [0.57, 0.57, 0.61, 0.91], "900 K": [0.63, 0.63, 0.68, 0.84]}, "highest_power_factor_over_relaxation_time_1e10_W_per_m_K2_s": {"300 K": 5.8, "600 K": 19, "900 K": 33}, "doping_at_that_power_factor_per_cm3": {"300 K": 6e+20, "600 K": 5e+20, "900 K": 4e+20}, "seebeck_coefficient_at_that_power_factor_microvolt_per_K": {"300 K": -40, "600 K": -78, "900 K": -116}, "with_a_coefficient_of_at_least_100_microvolt_per_K": {"highest_power_factor_over_relaxation_time_1e10_W_per_m_K2_s": {"300 K": 5.3, "600 K": 17}, "doping_at_that_power_factor_per_cm3": {"300 K": 3e+19, "600 K": 2e+20}, "seebeck_coefficient_at_that_power_factor_microvolt_per_K": {"300 K": -137, "600 K": -100}}, "gap_of_these_bands_eV": 0.84}, "ground_state": {"method": "r²SCAN", "program": "dft", "energy_above_hull_meV_per_atom": 0, "magnetic_order": "none"}, "notes_on_the_results": {"notes": ["The bands are r²SCAN's, corrected by a fit to HSE06's own levels at 35 k-points. Near the edges the fit misses a point that is left out of it by about 7 meV, on average.", "The bands have a gap of 0.84 eV, against a gap of 0.58 eV in r²SCAN with spin–orbit coupling. HSE06 was made self-consistent on a thin k-mesh, which can widen a narrow gap by about 0.05 eV.", "Within 0.3 eV of their bottom, the conduction bands have minima at a point near k = (0.53, 0, 0) (2 valleys) and at a point near k = (0, 0.56, 0) (2 valleys, 0.26 eV higher). Here k is in the reciprocal axes of the conventional cell. Valleys with a barrier of under 15 meV between them count as one. Where two bands cross, the interpolation can make the crossing look like a valley.", "The sums count the calculated bands' states within 1.2 eV of the band edges, with BoltzTraP2's limit on the Fermi function's argument (fd._FD_XMAX) set to 60. For the second set, our script finds the mean squared velocity at each energy in bins of 0.005 meV, on up to eight randomly shifted k-meshes.", "BoltzTraP2 interpolated the bands from 2,220 k-points that symmetry leaves distinct, and misses further points near the edges by about 1 meV. The crystal's lattice planes lie up to 11.5 Å apart, so each k-point near a band edge was put on a line of 16 across the zone, at right angles to those planes. As a check, the sums were repeated with lines of half as many, and with a Fourier series that is smoother from one line to the next, each time with other random shifts. That changes the given tables of Seebeck coefficients and conductivities by 3% or less, with a coefficient's size taken as at least 86 μV/K and at most 500.", "The undoped crystal's own electrons and holes change the coefficient by 10 μV/K or more up to 10¹⁸ per cm³ at 900 K, and the second set's often at heavier doping and lower temperature too. Those values hang on the gap, and on giving electrons and holes the same relaxation time.", "The undoped values hang on the gap, and the coefficient above all on the assumption that electrons and holes have the same relaxation time. At 600 K they hold only for a perfect crystal, since a real one's defects can outnumber so few carriers. At 300 K so few carriers cross the gap that they aren't given.", "The highest power factor is sought among the dopings of 10¹⁷ to 10²¹ per cm³ that give the coefficient the carriers' own sign, and leave the Fermi level within 0.5 eV of the gap. At 300 and 600 K its coefficient is under 100 μV/K in size, so the carriers' own conduction of heat would leave a poor thermoelectric.", "The remaining notes are on the crystal's structure and ground state.", "At its size, the gap in r²SCAN is typically 20 to 40% too narrow, by our tests, and can be under half the real one."]}, "run_times": {"this_property": ["r²SCAN+SOC single point with band energies, 12 runs (22 atoms, 50 k-points): from 23 s (bands at 5 k-points) to 69 s (bands at 65 k-points) on 16 vCPUs (AMD EPYC), summing to 10 min.", "Gaussian-process model of a hybrid's correction to the bands, 3 runs: 2 s each on 4 vCPUs (AMD EPYC), summing to 6 s.", "HSE06+SOC single point with band energies, 3 runs (22 atoms, 8 k-points, light settings): from 92 s to 99 s (both of those: bands at 9 k-points) on 32 vCPUs (AMD EPYC), summing to 4.8 min.", "r²SCAN+SOC single point with band energies, 25 runs (22 atoms, 50 k-points): from 70 s to 9.0 min (both of those: bands at 70 k-points) on 16 vCPUs (Intel Xeon), summing to 80 min.", "BoltzTraP2, band interpolation and Boltzmann transport, 3 runs (22 atoms, 11 bands): from 43 s (1,179 irreducible k-points) to 83 s (2,220 irreducible k-points) on 4 vCPUs (AMD EPYC), summing to 2.9 min.", "BoltzTraP2, band interpolation and search for valleys (22 atoms, 11 bands, 480 irreducible k-points): 16 s on 4 vCPUs (AMD EPYC).", "Together these used 27 vCPU-hours."]}}